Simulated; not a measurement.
{"series": "Ions by the loss of H from SnHₙCl, in the gas", "what_changes": "the number of H ligands, n", "about": "These values are gathered from the members' own records, and the series may have further members that aren't given here. A pair of members is compared in the methods that have both. The methods disagree on it if two put it in opposite orders, each by more than any stated margin, and it's otherwise too close to tell if one is within that margin. Signs are counted likewise. A percentage is null where the mean size is within the margin. Agreement between methods doesn't show that they're right.", "quantities": [{"quantity": "the threshold at 0 K of dissociative attachment, with the electron on what is lost, in eV", "methods_and_checks": ["A threshold is the least energy that an electron has to bring for the parts at rest, with no barrier or resonance calculated, and a negative one means that the step gives out energy. Single points in PySCF, in a triple-zeta basis with diffuse functions (quadruple zeta for CCSD(T)), on ωB97X-D3(BJ) structures, with a shared spin–orbit shift and, unless the value is vertical, zero-point energy. A member may never have been made. Each ion has the lowest form that any start reached. Other isomers weren't searched for, and may lie lower. Thresholds of attachment aren't checked against measurements."], "members": [{"member": "e⁻ + SnHCl → SnCl + H⁻", "ωB97M-V": 1.74, "PBE0-D3(BJ)": 1.84, "r²SCAN-D4": 1.78, "B2GP-PLYP-D3(BJ)": 1.91, "CCSD(T)": 1.8}, {"member": "e⁻ + SnH2Cl → SnHCl + H⁻", "ωB97M-V": 0.83, "PBE0-D3(BJ)": 0.99, "r²SCAN-D4": 1.01, "B2GP-PLYP-D3(BJ)": 0.96, "CCSD(T)": 0.83}, {"member": "e⁻ + SnH3Cl → SnH2Cl + H⁻", "ωB97M-V": 2.38, "PBE0-D3(BJ)": 2.44, "r²SCAN-D4": 2.34, "B2GP-PLYP-D3(BJ)": 2.56, "CCSD(T)": 2.45}], "agreement": {"margin": 0.05, "all methods": {"on_each_member's_sign": {"agree": 3, "disagree": 0}, "on_each_pair's_order": {"agree": 3, "disagree": 0}}, "PBE0-D3(BJ) against ωB97M-V": {"on_each_member's_sign": {"agree": 3, "disagree": 0}, "on_each_pair's_order": {"agree": 3, "disagree": 0}, "mean_difference": 0.107, "mean_absolute_difference_as_percent_of_the_mean_size": 6.5, "mean_absolute_difference_in_changes_between_members_as_percent_of_their_mean_size": 6.5}, "r²SCAN-D4 against ωB97M-V": {"on_each_member's_sign": {"agree": 3, "disagree": 0}, "on_each_pair's_order": {"agree": 3, "disagree": 0}, "mean_difference": 0.06, "mean_absolute_difference_as_percent_of_the_mean_size": 5.3, "mean_absolute_difference_in_changes_between_members_as_percent_of_their_mean_size": 14.2}, "B2GP-PLYP-D3(BJ) against ωB97M-V": {"on_each_member's_sign": {"agree": 3, "disagree": 0}, "on_each_pair's_order": {"agree": 3, "disagree": 0}, "mean_difference": 0.16, "mean_absolute_difference_as_percent_of_the_mean_size": 9.7, "mean_absolute_difference_in_changes_between_members_as_percent_of_their_mean_size": 3.2}, "CCSD(T) against ωB97M-V": {"on_each_member's_sign": {"agree": 3, "disagree": 0}, "on_each_pair's_order": {"agree": 3, "disagree": 0}, "mean_difference": 0.0433, "mean_absolute_difference_as_percent_of_the_mean_size": 2.6, "mean_absolute_difference_in_changes_between_members_as_percent_of_their_mean_size": 4.5}}}, {"quantity": "the threshold at 0 K of dissociative ionisation, in eV", "methods_and_checks": ["A threshold is the least energy that an electron has to bring for the parts at rest, with no barrier or resonance calculated, and a negative one means that the step gives out energy. Single points in PySCF, in a triple-zeta basis with diffuse functions (quadruple zeta for CCSD(T)), on ωB97X-D3(BJ) structures, with a shared spin–orbit shift and, unless the value is vertical, zero-point energy. A member may never have been made. Each ion has the lowest form that any start reached. Other isomers weren't searched for, and may lie lower. The check that follows covers only the members that are marked as within it. On 16 measured thresholds of dissociative ionisation (of halomethanes, three hydrides and three carbonyls), ωB97M-V is off by a mean of 0.25 eV (2.1%), which passes the limit of 3% that was set beforehand, as do its trends."], "members": [{"member": "e⁻ + SnHCl → SnCl⁺ + H + 2 e⁻", "ωB97M-V": 9.66, "PBE0-D3(BJ)": 9.61, "r²SCAN-D4": 9.7, "B2GP-PLYP-D3(BJ)": 9.55, "CCSD(T)": 9.68}, {"member": "e⁻ + SnH2Cl → SnHCl⁺ (rearranged) + H + 2 e⁻", "note": "SnHCl⁺ has 1 stretched or broken Sn–H bond (3.25 Å) and 1 new Cl–H contact at a bonding distance (1.29 Å). So this value isn't comparable with an intact ion's.", "ωB97M-V": 10.08, "PBE0-D3(BJ)": 10.07, "r²SCAN-D4": 10.29, "B2GP-PLYP-D3(BJ)": 9.94, "CCSD(T)": 10.11}, {"member": "e⁻ + SnH3Cl → SnH2Cl⁺ + H + 2 e⁻", "ωB97M-V": 10.96, "PBE0-D3(BJ)": 10.88, "r²SCAN-D4": 10.96, "B2GP-PLYP-D3(BJ)": 10.88, "CCSD(T)": 11.01}], "agreement": {"margin": 0.05, "all methods": {"on_each_member's_sign": {"agree": 3, "disagree": 0}, "on_each_pair's_order": {"agree": 3, "disagree": 0}}, "PBE0-D3(BJ) against ωB97M-V": {"on_each_member's_sign": {"agree": 3, "disagree": 0}, "on_each_pair's_order": {"agree": 3, "disagree": 0}, "mean_difference": -0.0467, "mean_absolute_difference_as_percent_of_the_mean_size": 0.5, "mean_absolute_difference_in_changes_between_members_as_percent_of_their_mean_size": 5.4}, "r²SCAN-D4 against ωB97M-V": {"on_each_member's_sign": {"agree": 3, "disagree": 0}, "on_each_pair's_order": {"agree": 3, "disagree": 0}, "mean_difference": 0.0833, "mean_absolute_difference_as_percent_of_the_mean_size": 0.8, "mean_absolute_difference_in_changes_between_members_as_percent_of_their_mean_size": 16.2}, "B2GP-PLYP-D3(BJ) against ωB97M-V": {"on_each_member's_sign": {"agree": 3, "disagree": 0}, "on_each_pair's_order": {"agree": 3, "disagree": 0}, "mean_difference": -0.11, "mean_absolute_difference_as_percent_of_the_mean_size": 1.1, "mean_absolute_difference_in_changes_between_members_as_percent_of_their_mean_size": 4.6}, "CCSD(T) against ωB97M-V": {"on_each_member's_sign": {"agree": 3, "disagree": 0}, "on_each_pair's_order": {"agree": 3, "disagree": 0}, "mean_difference": 0.0333, "mean_absolute_difference_as_percent_of_the_mean_size": 0.3, "mean_absolute_difference_in_changes_between_members_as_percent_of_their_mean_size": 2.3}}}, {"quantity": "the threshold at 0 K of dissociative attachment, with the electron on what remains, in eV", "methods_and_checks": ["A threshold is the least energy that an electron has to bring for the parts at rest, with no barrier or resonance calculated, and a negative one means that the step gives out energy. Single points in PySCF, in a triple-zeta basis with diffuse functions (quadruple zeta for CCSD(T)), on ωB97X-D3(BJ) structures, with a shared spin–orbit shift and, unless the value is vertical, zero-point energy. A member may never have been made. Each ion has the lowest form that any start reached. Other isomers weren't searched for, and may lie lower. Thresholds of attachment aren't checked against measurements."], "members": [{"member": "e⁻ + SnHCl → SnCl⁻ + H", "ωB97M-V": 1.2, "PBE0-D3(BJ)": 1.04, "r²SCAN-D4": 1.01, "B2GP-PLYP-D3(BJ)": 1.12, "CCSD(T)": 1.15}, {"member": "e⁻ + SnH2Cl → SnHCl⁻ + H", "ωB97M-V": 0.19, "PBE0-D3(BJ)": 0.13, "r²SCAN-D4": 0.16, "B2GP-PLYP-D3(BJ)": 0.09, "CCSD(T)": 0.14}, {"member": "e⁻ + SnH3Cl → SnH2Cl⁻ + H", "ωB97M-V": 0.6, "PBE0-D3(BJ)": 0.54, "r²SCAN-D4": 0.54, "B2GP-PLYP-D3(BJ)": 0.54, "CCSD(T)": 0.59}], "agreement": {"margin": 0.05, "all methods": {"on_each_member's_sign": {"agree": 3, "disagree": 0}, "on_each_pair's_order": {"agree": 3, "disagree": 0}}, "PBE0-D3(BJ) against ωB97M-V": {"on_each_member's_sign": {"agree": 3, "disagree": 0}, "on_each_pair's_order": {"agree": 3, "disagree": 0}, "mean_difference": -0.0933, "mean_absolute_difference_as_percent_of_the_mean_size": 14.1, "mean_absolute_difference_in_changes_between_members_as_percent_of_their_mean_size": 9.9}, "r²SCAN-D4 against ωB97M-V": {"on_each_member's_sign": {"agree": 3, "disagree": 0}, "on_each_pair's_order": {"agree": 3, "disagree": 0}, "mean_difference": -0.0933, "mean_absolute_difference_as_percent_of_the_mean_size": 14.1, "mean_absolute_difference_in_changes_between_members_as_percent_of_their_mean_size": 15.8}, "B2GP-PLYP-D3(BJ) against ωB97M-V": {"on_each_member's_sign": {"agree": 3, "disagree": 0}, "on_each_pair's_order": {"agree": 3, "disagree": 0}, "mean_difference": -0.08, "mean_absolute_difference_as_percent_of_the_mean_size": 12.1, "mean_absolute_difference_in_changes_between_members_as_percent_of_their_mean_size": 4.0}, "CCSD(T) against ωB97M-V": {"on_each_member's_sign": {"agree": 3, "disagree": 0}, "on_each_pair's_order": {"agree": 3, "disagree": 0}, "mean_difference": -0.0367, "mean_absolute_difference_as_percent_of_the_mean_size": 5.5, "mean_absolute_difference_in_changes_between_members_as_percent_of_their_mean_size": 4.0}}}]}